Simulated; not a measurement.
{"formula": "PrAu3Al7", "space_group": "R-3c", "property": "phonon-limited electrical resistivity", "method": {"name": "Harmonic phonons and their coupling to the electrons by linear response in r²SCAN, without spin–orbit coupling, and then the Boltzmann equation, whose result our own script scales to the converged plasma energy", "program": "our DFT code", "known_error": "In our tests it gave 0.35 to 1.6 times the measured resistivities of 37 compounds, and typically 0.85 times, but no crystal in those tests has 4f moments."}, "notes": ["The mesh of phonons stands for a supercell 12 Å wide. The electrons' smearing of 0.4 eV, with which the phonons were calculated, can hide a weak charge-density wave. For the sums over the Fermi surface, the phonons and their coupling were interpolated onto a much denser mesh.", "The resistivity that is given without an axis is the inverse of the conductivity's mean over directions, the mean free path is a mean too, and the plasma energy a root mean square.", "The wire is a square one along the best of three directions at right angles, whose walls scatter every electron diffusely. Wires in other directions may differ: in our two tests on cubic metals, they gave up to 7% more in NiAl, and about twice as much in ReO₃.", "The 4f moments of Pr, which would scatter the carriers too, are left out. Spin–orbit coupling is left out, which may matter with Au.", "In our tests on 20 superconductors, λ in r²SCAN was typically 1.5 times the value inferred from experiment.", "The remaining notes are on the crystal's structure and ground state.", "Pr is calculated as trivalent, with its 4f electrons held in the core, so their moment and levels are left out. Its PAW file is pslibrary's, regenerated with an added f projector that was set by agreement with VASP.", "The ground state's values with spin–orbit coupling are our DFT code's without it, plus the changes that VASP finds in r²SCAN, since our DFT code can't add it with our PAW files that hold 4f electrons in the core."], "caution": "Some of these results are doubtful; see the notes after them.", "structure": {"cell": {"a": 8.126, "c": 21.129}, "sites": [["Pr", "6b", 0, 0, 0], ["Au", "18e", 0.3218, 0, 0.25], ["Al", "6a", 0, 0, 0.25], ["Al", "36f", 0.0098, 0.2038, 0.1371]], "relaxed_in": "r²SCAN", "starting_structure": "a measured one from the Crystallography Open Database"}, "values": {"resistivity_300K_microohm_cm": 17, "resistivity_by_axis_300K_microohm_cm": {"a": 13, "c": 41}, "resistivity_rise_300K_percent_per_K": 0.38, "resistivity_77K_microohm_cm": 2.3, "resistivity_of_8nm_wire_along_best_of_three_axes_300K_microohm_cm": 34, "current_weighted_mean_free_path_300K_nm": 17, "drude_lifetime_300K_fs": 22, "electronic_thermal_conductivity_by_wiedemann_franz_300K_W_per_m_K": 44, "plasma_energy_eV": 3.6, "plasma_energy_by_axis_eV": {"a": 4.1, "c": 2.3}, "root_mean_square_fermi_speed_1e6_m_per_s": 0.72, "states_of_both_spins_at_fermi_level_per_eV_per_atom": 0.18, "electron_phonon_coupling_lambda": 0.19, "transport_electron_phonon_coupling": 0.2, "phonon_energy_below_which_half_of_the_transport_coupling_lies_meV": 18, "phonon_energy_below_which_half_of_the_resistivity_at_77K_lies_meV": 13}, "ground_state": {"method": "r²SCAN", "program": "our DFT code", "energy_above_hull_meV_per_atom": 19, "magnetic_order_without_4f_moments": "none"}, "notes_on_the_results": {"notes": ["In μΩ cm, the resistivity is 1207 times the transport coupling, λ_tr, over the square of the plasma energy in eV, times 0.93 for how fully 300 K excites the phonons, and times 1.00 for the rest: the current favours the states that scatter least, and the bands change within kT of the Fermi level. The rise with temperature and the value at 77 K are by Ziman's formula, which at 77 K lay 10 to 80% above the full Boltzmann equation in our tests.", "The mean free path isn't scaled to the converged plasma energy, and its convergence with the mesh for the Fermi surface wasn't checked. With an eighth of the points on the mesh for the Fermi surface, the resistivity comes out within 1%, and the wire's differs by under 1%. The full mesh's density of states is within 3% of the converged one. The phonons' own mesh wasn't refined. At q = (0, 0, 1.5) and q = (0.5, 0, 0.5) in the reciprocal axes of the cell that is given, where a distortion would double the primitive cell, the phonons are merely interpolated, so an instability there could be missed."]}, "run_times": {"this_property": ["Our DFT code, r²SCAN single point (22 atoms, 3×3×3 k-mesh): 13 s on 4 vCPUs (Intel Xeon).", "Our DFT code, r²SCAN single point (22 atoms, 6×6×6 k-mesh): 11 s on 16 vCPUs (Intel Xeon).", "Our DFT code, r²SCAN relaxation (22 atoms, 100 k-points, 2 steps): 10 s on 16 vCPUs (Intel Xeon).", "Our DFT code, r²SCAN DFPT electron–phonon coupling with its ground state, Boltzmann resistivity and Eliashberg equations (22 atoms, 108 k-points, 4-point q-mesh, 2,048-point fine k- and q-mesh): 2.2 h on 60 vCPUs (Intel Xeon).", "Together these used 130 vCPU-hours."]}}